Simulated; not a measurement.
{"formula": "Sr2TiO4", "space_group": "I4/mmm", "property": "the optical frequencies, with the atoms that move in each", "method": {"name": "lattice dynamics at Γ, starting from the crystal as relaxed in r²SCAN+D3", "program": "our DFT code", "run_in": "r²SCAN+D3", "as_run": ["Our DFT code calculated the vibrations at Γ by perturbation theory in r²SCAN+D3, for the relaxed crystal."], "in_general": "The harmonic frequencies at the zone centre of the primitive cell are calculated in the ground state's own method and magnetic order, for a metal or an insulator. They leave out the longitudinal shift, anharmonicity and the rest of the zone, so they can't show that a crystal is stable. Against 15 or more crystals' measurements, r²SCAN's and HSE06's highest frequency was typically 2 or 3% off, more if soft. Our DFT code gives the force constants, or VASP the forces on displaced atoms, from which our own scripts take them. The scripts impose the crystal's symmetry and the acoustic sum rule, and find the modes."}, "notes": ["Our DFT code calculated the vibrations at Γ by perturbation theory in r²SCAN+D3, for the relaxed crystal."], "structure": {"cell": {"a": 3.875, "c": 12.542}, "sites": [["Sr", "4e", 0, 0, 0.3545], ["Ti", "2a", 0, 0, 0], ["O", "4c", 0, 0.5, 0], ["O", "4e", 0, 0, 0.1582]], "relaxed_in": "r²SCAN+D3", "starting_structure": "a measured one from the Crystallography Open Database"}, "values": {"lowest_optical_vibration_at_Γ_in_cm⁻¹": 121, "highest_vibration_at_Γ_without_the_longitudinal_shift_in_cm⁻¹": 571}, "notes_on_the_results": {"notes": ["Optical vibrations at Γ in cm⁻¹, each with the element that has the largest share of its kinetic energy: 121 (×2, 100% Sr), 145 (×2, 77% O), 195 (×2, 83% Ti), 209 (100% Sr), 221 (39% O), 246 (×2, 99% O), 281 (×2, 100% O), 313 (100% O), 354 (53% Ti), 495 (92% O), 557 (×2, 100% O), 571 (100% O). In a polar crystal these are the transverse frequencies.", "Each element's frequency in cm⁻¹, if one of its atoms moved in every primitive cell, all in step, with the other atoms held, as a root mean square over sites and directions: Sr 140, Ti 230 and O 372. That leaves out the forces between an atom and its own copies, the nearest 3.9 Å away, so an atom that moved alone could be far faster. The root mean square of all the frequencies at Γ, with the three acoustic ones as zero, is 303 cm⁻¹."]}, "run_times": {"this_calculation": ["Our DFT code, r²SCAN+D3 DFPT Γ-point phonons with their ground state (7 atoms, 147 k-points): 4.7 min on 4 vCPUs (Intel Xeon)."]}}